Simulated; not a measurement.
{"series": "On surfaces of Al₂O₃ that end in a halide, GaCl₃ hands one Cl to a metal atom, and leaves with one of the surface's halogen atoms", "what_changes": "the face or the site", "about": "These values are gathered from the members' own records, and the series may have further members that aren't given here. A pair of members is compared in the methods that have both. The methods disagree on it if two put it in opposite orders, each by more than any stated margin, and it's otherwise too close to tell if one is within that margin. Signs are counted likewise. A percentage is null where the mean size is within the margin. Agreement between methods doesn't show that they're right.", "quantities": [{"quantity": "the barrier from the lowest earlier minimum on the surface to the saddle, in eV", "methods_and_checks": ["A model of a step in thermal atomic layer etching. Materials and reagents are varied systematically, so this pair needn't be a known or workable etch. A star marks what is bound to the surface. Each gas is the one written molecule, though some would condense or form dimers, as those of Al and Ga do strongly. Plane-wave PAW DFT on slabs in the DFT code, with no zero-point terms. A learned potential proposed the structures, r²SCAN+rVV10 converged them, and any other method is a single point on those. This sort missed our check against the temperatures at which chlorosilanes begin to exchange Cl for F on fluoride powders, which tests only an order. Over 14 cases, the path's highest point over the free reagent in r²SCAN+rVV10 put 16 of 22 like pairs (73%) in the measured order, where the mark was 75% and chance gives 50%. No other reagent or sort of surface was tested. Si(CH₃)₄, which doesn't react, lay above SiCl₄ on 5 of the 5 fluorides that have both values, where the mark was 5 of 6. No single step's measured barrier was found. RPBE has no dispersion term, so can put a state that dispersion binds, as it does a large adsorbed molecule, far too high. The methods' agreement is therefore also counted without it. A search with twice the effort and another seed led DFT to a highest saddle or a product over 0.1 eV lower in 8 of 28 repeated cases (by up to 1.19 eV), and to another sort of outcome in 3. On bare oxides alone, it found a lower one in 4 of 7. "], "members": [{"member": "amorphous Al₂O₃ with 7.2 F per nm²", "note": "F* + GaCl₃ → Cl* + GaFCl₂. Ga goes to a terminal F of the same Al atom. The Ga–F bond is already made at the path's start, and its forming may have a barrier. In r²SCAN+rVV10 this path's own products lie 1.1 eV above the saddle. No path was converged up to one of its minima, so a higher saddle may lie there. In r²SCAN+rVV10 another proposed path, which wasn't followed, has a saddle 0.3 eV lower. It's on the prepared surface, which can rebuild to a lower form. Its own record lists a doubt.", "r²SCAN+rVV10": 1.06, "HSE06-D3(BJ)": 1.1, "rev-vdW-DF2": 0.99, "RPBE": 1.0, "ωB97M-V": 1.04}, {"member": "fluorinated α-Al₂O₃(0001), with 10.2 F per nm²", "note": "F* + GaCl₃ → Cl* + GaFCl₂. Ga goes to a terminal F of the same Al atom. The Ga–F bond is already made at the path's start, and its forming may have a barrier. In r²SCAN+rVV10 this path's own products lie 1.5 eV above the saddle. It's on the prepared surface, which can rebuild to a lower form. Its own record lists a doubt.", "r²SCAN+rVV10": 0.26, "HSE06-D3(BJ)": 0.3, "rev-vdW-DF2": 0.3, "RPBE": 0.42, "ωB97M-V": 0.23}, {"member": "fluorinated α-Al₂O₃(0001), with 15.3 F per nm²", "note": "F* + GaCl₃ → Cl* + GaFCl₂. Ga goes to a bridging F of the same Al atom. The path also pulls the metal atom from its site. In r²SCAN+rVV10 this path's own products lie 1.5 eV above the saddle. Its path ends far above the lowest product."}], "agreement": {"margin": 0.03, "all methods but RPBE": {"on_each_member's_sign": {"agree": 2, "disagree": 0}, "on_each_pair's_order": {"agree": 1, "disagree": 0}}, "all methods": {"on_each_member's_sign": {"agree": 2, "disagree": 0}, "on_each_pair's_order": {"agree": 1, "disagree": 0}}, "HSE06-D3(BJ) against r²SCAN+rVV10": {"on_each_member's_sign": {"agree": 2, "disagree": 0}, "on_each_pair's_order": {"agree": 1, "disagree": 0}, "mean_difference": 0.04, "mean_absolute_difference_as_percent_of_the_mean_size": 6.1, "mean_absolute_difference_in_changes_between_members_as_percent_of_their_mean_size": 0.0}, "rev-vdW-DF2 against r²SCAN+rVV10": {"on_each_member's_sign": {"agree": 2, "disagree": 0}, "on_each_pair's_order": {"agree": 1, "disagree": 0}, "mean_difference": -0.015, "mean_absolute_difference_as_percent_of_the_mean_size": 8.3, "mean_absolute_difference_in_changes_between_members_as_percent_of_their_mean_size": 13.8}, "ωB97M-V against r²SCAN+rVV10": {"on_each_member's_sign": {"agree": 2, "disagree": 0}, "on_each_pair's_order": {"agree": 1, "disagree": 0}, "mean_difference": -0.025, "mean_absolute_difference_as_percent_of_the_mean_size": 3.8, "mean_absolute_difference_in_changes_between_members_as_percent_of_their_mean_size": 1.2}, "RPBE against r²SCAN+rVV10": {"on_each_member's_sign": {"agree": 2, "disagree": 0}, "on_each_pair's_order": {"agree": 1, "disagree": 0}, "mean_difference": 0.05, "mean_absolute_difference_as_percent_of_the_mean_size": 16.7, "mean_absolute_difference_in_changes_between_members_as_percent_of_their_mean_size": 27.5}}}, {"quantity": "the largest rise on the whole way from the reactants to the products, any desorption included, in eV", "methods_and_checks": ["A model of a step in thermal atomic layer etching. Materials and reagents are varied systematically, so this pair needn't be a known or workable etch. A star marks what is bound to the surface. Each gas is the one written molecule, though some would condense or form dimers, as those of Al and Ga do strongly. Plane-wave PAW DFT on slabs in the DFT code, with no zero-point terms. A learned potential proposed the structures, r²SCAN+rVV10 converged them, and any other method is a single point on those. This sort missed our check against the temperatures at which chlorosilanes begin to exchange Cl for F on fluoride powders, which tests only an order. Over 14 cases, the path's highest point over the free reagent in r²SCAN+rVV10 put 16 of 22 like pairs (73%) in the measured order, where the mark was 75% and chance gives 50%. No other reagent or sort of surface was tested. Si(CH₃)₄, which doesn't react, lay above SiCl₄ on 5 of the 5 fluorides that have both values, where the mark was 5 of 6. No single step's measured barrier was found. RPBE has no dispersion term, so can put a state that dispersion binds, as it does a large adsorbed molecule, far too high. The methods' agreement is therefore also counted without it. A search with twice the effort and another seed led DFT to a highest saddle or a product over 0.1 eV lower in 8 of 28 repeated cases (by up to 1.19 eV), and to another sort of outcome in 3. On bare oxides alone, it found a lower one in 4 of 7. "], "members": [{"member": "amorphous Al₂O₃ with 7.2 F per nm²", "note": "F* + GaCl₃ → Cl* + GaFCl₂. Ga goes to a terminal F of the same Al atom. The Ga–F bond is already made at the path's start, and its forming may have a barrier. In r²SCAN+rVV10 this path's own products lie 1.1 eV above the saddle. No path was converged up to one of its minima, so a higher saddle may lie there. In r²SCAN+rVV10 another proposed path, which wasn't followed, has a saddle 0.3 eV lower. It's on the prepared surface, which can rebuild to a lower form. Its own record lists a doubt.", "r²SCAN+rVV10": 2.14, "HSE06-D3(BJ)": 2.14, "rev-vdW-DF2": 1.8, "RPBE": 1.02, "ωB97M-V": 2.09}, {"member": "fluorinated α-Al₂O₃(0001), with 10.2 F per nm²", "note": "F* + GaCl₃ → Cl* + GaFCl₂. Ga goes to a terminal F of the same Al atom. The Ga–F bond is already made at the path's start, and its forming may have a barrier. In r²SCAN+rVV10 this path's own products lie 1.5 eV above the saddle. It's on the prepared surface, which can rebuild to a lower form. Its own record lists a doubt.", "r²SCAN+rVV10": 1.74, "HSE06-D3(BJ)": 1.67, "rev-vdW-DF2": 1.45, "RPBE": 0.72, "ωB97M-V": 1.71}, {"member": "fluorinated α-Al₂O₃(0001), with 15.3 F per nm²", "note": "F* + GaCl₃ → Cl* + GaFCl₂. Ga goes to a bridging F of the same Al atom. The path also pulls the metal atom from its site. In r²SCAN+rVV10 this path's own products lie 1.5 eV above the saddle. Its path ends far above the lowest product."}], "agreement": {"margin": 0.03, "all methods but RPBE": {"on_each_member's_sign": {"agree": 2, "disagree": 0}, "on_each_pair's_order": {"agree": 1, "disagree": 0}}, "all methods": {"on_each_member's_sign": {"agree": 2, "disagree": 0}, "on_each_pair's_order": {"agree": 1, "disagree": 0}}, "HSE06-D3(BJ) against r²SCAN+rVV10": {"on_each_member's_sign": {"agree": 2, "disagree": 0}, "on_each_pair's_order": {"agree": 1, "disagree": 0}, "mean_difference": -0.035, "mean_absolute_difference_as_percent_of_the_mean_size": 1.8, "mean_absolute_difference_in_changes_between_members_as_percent_of_their_mean_size": 17.5}, "rev-vdW-DF2 against r²SCAN+rVV10": {"on_each_member's_sign": {"agree": 2, "disagree": 0}, "on_each_pair's_order": {"agree": 1, "disagree": 0}, "mean_difference": -0.315, "mean_absolute_difference_as_percent_of_the_mean_size": 16.2, "mean_absolute_difference_in_changes_between_members_as_percent_of_their_mean_size": 12.5}, "ωB97M-V against r²SCAN+rVV10": {"on_each_member's_sign": {"agree": 2, "disagree": 0}, "on_each_pair's_order": {"agree": 1, "disagree": 0}, "mean_difference": -0.04, "mean_absolute_difference_as_percent_of_the_mean_size": 2.1, "mean_absolute_difference_in_changes_between_members_as_percent_of_their_mean_size": 5.0}, "RPBE against r²SCAN+rVV10": {"on_each_member's_sign": {"agree": 2, "disagree": 0}, "on_each_pair's_order": {"agree": 1, "disagree": 0}, "mean_difference": -1.07, "mean_absolute_difference_as_percent_of_the_mean_size": 55.2, "mean_absolute_difference_in_changes_between_members_as_percent_of_their_mean_size": 25.0}}}, {"quantity": "the saddle's energy from the gas, in eV", "methods_and_checks": ["A model of a step in thermal atomic layer etching. Materials and reagents are varied systematically, so this pair needn't be a known or workable etch. A star marks what is bound to the surface. Each gas is the one written molecule, though some would condense or form dimers, as those of Al and Ga do strongly. Plane-wave PAW DFT on slabs in the DFT code, with no zero-point terms. A learned potential proposed the structures, r²SCAN+rVV10 converged them, and any other method is a single point on those. This sort missed our check against the temperatures at which chlorosilanes begin to exchange Cl for F on fluoride powders, which tests only an order. Over 14 cases, the path's highest point over the free reagent in r²SCAN+rVV10 put 16 of 22 like pairs (73%) in the measured order, where the mark was 75% and chance gives 50%. No other reagent or sort of surface was tested. Si(CH₃)₄, which doesn't react, lay above SiCl₄ on 5 of the 5 fluorides that have both values, where the mark was 5 of 6. No single step's measured barrier was found. RPBE has no dispersion term, so can put a state that dispersion binds, as it does a large adsorbed molecule, far too high. The methods' agreement is therefore also counted without it. A search with twice the effort and another seed led DFT to a highest saddle or a product over 0.1 eV lower in 8 of 28 repeated cases (by up to 1.19 eV), and to another sort of outcome in 3. On bare oxides alone, it found a lower one in 4 of 7. "], "members": [{"member": "amorphous Al₂O₃ with 7.2 F per nm²", "note": "F* + GaCl₃ → Cl* + GaFCl₂. Ga goes to a terminal F of the same Al atom. The Ga–F bond is already made at the path's start, and its forming may have a barrier. In r²SCAN+rVV10 this path's own products lie 1.1 eV above the saddle. No path was converged up to one of its minima, so a higher saddle may lie there. In r²SCAN+rVV10 another proposed path, which wasn't followed, has a saddle 0.3 eV lower. It's on the prepared surface, which can rebuild to a lower form. Its own record lists a doubt.", "r²SCAN+rVV10": -0.5, "HSE06-D3(BJ)": -0.49, "rev-vdW-DF2": -0.22, "RPBE": 0.59, "ωB97M-V": -0.48}, {"member": "fluorinated α-Al₂O₃(0001), with 10.2 F per nm²", "note": "F* + GaCl₃ → Cl* + GaFCl₂. Ga goes to a terminal F of the same Al atom. The Ga–F bond is already made at the path's start, and its forming may have a barrier. In r²SCAN+rVV10 this path's own products lie 1.5 eV above the saddle. It's on the prepared surface, which can rebuild to a lower form. Its own record lists a doubt.", "r²SCAN+rVV10": -0.9, "HSE06-D3(BJ)": -0.86, "rev-vdW-DF2": -0.6, "RPBE": 0.28, "ωB97M-V": -0.89}, {"member": "fluorinated α-Al₂O₃(0001), with 15.3 F per nm²", "note": "F* + GaCl₃ → Cl* + GaFCl₂. Ga goes to a bridging F of the same Al atom. The path also pulls the metal atom from its site. In r²SCAN+rVV10 this path's own products lie 1.5 eV above the saddle. Its path ends far above the lowest product."}], "agreement": {"margin": 0.03, "all methods but RPBE": {"on_each_member's_sign": {"agree": 2, "disagree": 0}, "on_each_pair's_order": {"agree": 1, "disagree": 0}}, "all methods": {"on_each_member's_sign": {"agree": 0, "disagree": 2}, "on_each_pair's_order": {"agree": 1, "disagree": 0}}, "HSE06-D3(BJ) against r²SCAN+rVV10": {"on_each_member's_sign": {"agree": 2, "disagree": 0}, "on_each_pair's_order": {"agree": 1, "disagree": 0}, "mean_difference": 0.025, "mean_absolute_difference_as_percent_of_the_mean_size": 3.6, "mean_absolute_difference_in_changes_between_members_as_percent_of_their_mean_size": 7.5}, "rev-vdW-DF2 against r²SCAN+rVV10": {"on_each_member's_sign": {"agree": 2, "disagree": 0}, "on_each_pair's_order": {"agree": 1, "disagree": 0}, "mean_difference": 0.29, "mean_absolute_difference_as_percent_of_the_mean_size": 41.4, "mean_absolute_difference_in_changes_between_members_as_percent_of_their_mean_size": 5.0}, "ωB97M-V against r²SCAN+rVV10": {"on_each_member's_sign": {"agree": 2, "disagree": 0}, "on_each_pair's_order": {"agree": 1, "disagree": 0}, "mean_difference": 0.015, "mean_absolute_difference_as_percent_of_the_mean_size": 2.1, "mean_absolute_difference_in_changes_between_members_as_percent_of_their_mean_size": 2.5}, "RPBE against r²SCAN+rVV10": {"on_each_member's_sign": {"agree": 0, "disagree": 2}, "on_each_pair's_order": {"agree": 1, "disagree": 0}, "mean_difference": 1.14, "mean_absolute_difference_as_percent_of_the_mean_size": 162.1, "mean_absolute_difference_in_changes_between_members_as_percent_of_their_mean_size": 22.5}}}, {"quantity": "the adsorption energy, in eV", "methods_and_checks": ["A model of a step in thermal atomic layer etching. Materials and reagents are varied systematically, so this pair needn't be a known or workable etch. A star marks what is bound to the surface. Each gas is the one written molecule, though some would condense or form dimers, as those of Al and Ga do strongly. Plane-wave PAW DFT on slabs in the DFT code, with no zero-point terms. A learned potential proposed the structures, r²SCAN+rVV10 converged them, and any other method is a single point on those. This sort missed our check against the temperatures at which chlorosilanes begin to exchange Cl for F on fluoride powders, which tests only an order. Over 14 cases, the path's highest point over the free reagent in r²SCAN+rVV10 put 16 of 22 like pairs (73%) in the measured order, where the mark was 75% and chance gives 50%. No other reagent or sort of surface was tested. Si(CH₃)₄, which doesn't react, lay above SiCl₄ on 5 of the 5 fluorides that have both values, where the mark was 5 of 6. No single step's measured barrier was found. RPBE has no dispersion term, so can put a state that dispersion binds, as it does a large adsorbed molecule, far too high. The methods' agreement is therefore also counted without it. A search with twice the effort and another seed led DFT to a highest saddle or a product over 0.1 eV lower in 8 of 28 repeated cases (by up to 1.19 eV), and to another sort of outcome in 3. On bare oxides alone, it found a lower one in 4 of 7. "], "members": [{"member": "amorphous Al₂O₃ with 7.2 F per nm²", "note": "F* + GaCl₃ → Cl* + GaFCl₂. The gas is bound as an adduct, by its Ga to the surface's F. It's on the prepared surface, which can rebuild to a lower form. Its own record lists a doubt.", "r²SCAN+rVV10": -1.55, "HSE06-D3(BJ)": -1.59, "rev-vdW-DF2": -1.22, "RPBE": -0.4, "ωB97M-V": -1.52}, {"member": "fluorinated α-Al₂O₃(0001), with 10.2 F per nm²", "note": "F* + GaCl₃ → Cl* + GaFCl₂. The gas is bound as an adduct, by its Ga to the surface's F. It's on the prepared surface, which can rebuild to a lower form. Its own record lists a doubt.", "r²SCAN+rVV10": -1.16, "HSE06-D3(BJ)": -1.16, "rev-vdW-DF2": -0.9, "RPBE": -0.14, "ωB97M-V": -1.12}, {"member": "fluorinated α-Al₂O₃(0001), with 15.3 F per nm²", "note": "F* + GaCl₃ → Cl* + GaFCl₂. Its own record lists a doubt.", "r²SCAN+rVV10": -0.39, "HSE06-D3(BJ)": -0.51, "rev-vdW-DF2": -0.32, "RPBE": 0.21, "ωB97M-V": -0.41}], "agreement": {"margin": 0.03, "all methods but RPBE": {"on_each_member's_sign": {"agree": 3, "disagree": 0}, "on_each_pair's_order": {"agree": 3, "disagree": 0}}, "all methods": {"on_each_member's_sign": {"agree": 2, "disagree": 1}, "on_each_pair's_order": {"agree": 3, "disagree": 0}}, "HSE06-D3(BJ) against r²SCAN+rVV10": {"on_each_member's_sign": {"agree": 3, "disagree": 0}, "on_each_pair's_order": {"agree": 3, "disagree": 0}, "mean_difference": -0.0533, "mean_absolute_difference_as_percent_of_the_mean_size": 5.2, "mean_absolute_difference_in_changes_between_members_as_percent_of_their_mean_size": 10.3}, "rev-vdW-DF2 against r²SCAN+rVV10": {"on_each_member's_sign": {"agree": 3, "disagree": 0}, "on_each_pair's_order": {"agree": 3, "disagree": 0}, "mean_difference": 0.22, "mean_absolute_difference_as_percent_of_the_mean_size": 21.3, "mean_absolute_difference_in_changes_between_members_as_percent_of_their_mean_size": 22.4}, "ωB97M-V against r²SCAN+rVV10": {"on_each_member's_sign": {"agree": 3, "disagree": 0}, "on_each_pair's_order": {"agree": 3, "disagree": 0}, "mean_difference": 0.0167, "mean_absolute_difference_as_percent_of_the_mean_size": 2.9, "mean_absolute_difference_in_changes_between_members_as_percent_of_their_mean_size": 5.2}, "RPBE against r²SCAN+rVV10": {"on_each_member's_sign": {"agree": 2, "disagree": 1}, "on_each_pair's_order": {"agree": 3, "disagree": 0}, "mean_difference": 0.923, "mean_absolute_difference_as_percent_of_the_mean_size": 89.4, "mean_absolute_difference_in_changes_between_members_as_percent_of_their_mean_size": 47.4}}}, {"quantity": "the reaction energy, in eV", "methods_and_checks": ["A model of a step in thermal atomic layer etching. Materials and reagents are varied systematically, so this pair needn't be a known or workable etch. A star marks what is bound to the surface. Each gas is the one written molecule, though some would condense or form dimers, as those of Al and Ga do strongly. Plane-wave PAW DFT on slabs in the DFT code, with no zero-point terms. A learned potential proposed the structures, r²SCAN+rVV10 converged them, and any other method is a single point on those. This sort missed our check against the temperatures at which chlorosilanes begin to exchange Cl for F on fluoride powders, which tests only an order. Over 14 cases, the path's highest point over the free reagent in r²SCAN+rVV10 put 16 of 22 like pairs (73%) in the measured order, where the mark was 75% and chance gives 50%. No other reagent or sort of surface was tested. Si(CH₃)₄, which doesn't react, lay above SiCl₄ on 5 of the 5 fluorides that have both values, where the mark was 5 of 6. No single step's measured barrier was found. RPBE has no dispersion term, so can put a state that dispersion binds, as it does a large adsorbed molecule, far too high. The methods' agreement is therefore also counted without it. A search with twice the effort and another seed led DFT to a highest saddle or a product over 0.1 eV lower in 8 of 28 repeated cases (by up to 1.19 eV), and to another sort of outcome in 3. On bare oxides alone, it found a lower one in 4 of 7. "], "members": [{"member": "amorphous Al₂O₃ with 7.2 F per nm²", "note": "F* + GaCl₃ → Cl* + GaFCl₂. It's on the prepared surface, which can rebuild to a lower form. Its own record lists a doubt.", "r²SCAN+rVV10": 0.58, "HSE06-D3(BJ)": 0.55, "rev-vdW-DF2": 0.58, "RPBE": 0.62, "ωB97M-V": 0.57}, {"member": "fluorinated α-Al₂O₃(0001), with 10.2 F per nm²", "note": "F* + GaCl₃ → Cl* + GaFCl₂. It's on the prepared surface, which can rebuild to a lower form. Its own record lists a doubt.", "r²SCAN+rVV10": 0.55, "HSE06-D3(BJ)": 0.51, "rev-vdW-DF2": 0.55, "RPBE": 0.58, "ωB97M-V": 0.54}, {"member": "fluorinated α-Al₂O₃(0001), with 15.3 F per nm²", "note": "F* + GaCl₃ → Cl* + GaFCl₂. The surface after is in the lowest form that was found with the ligand on that atom, and not the path's own. Its own record lists a doubt.", "r²SCAN+rVV10": 1.5, "rev-vdW-DF2": 1.44, "RPBE": 1.62, "HSE06-D3(BJ)": 1.38, "ωB97M-V": 1.43}], "agreement": {"margin": 0.03, "all methods but RPBE": {"on_each_member's_sign": {"agree": 3, "disagree": 0}, "on_each_pair's_order": {"agree": 2, "disagree": 0, "too_close_to_tell": 1}}, "all methods": {"on_each_member's_sign": {"agree": 3, "disagree": 0}, "on_each_pair's_order": {"agree": 2, "disagree": 0, "too_close_to_tell": 1}}, "HSE06-D3(BJ) against r²SCAN+rVV10": {"on_each_member's_sign": {"agree": 3, "disagree": 0}, "on_each_pair's_order": {"agree": 2, "disagree": 0, "too_close_to_tell": 1}, "mean_difference": -0.0633, "mean_absolute_difference_as_percent_of_the_mean_size": 7.2, "mean_absolute_difference_in_changes_between_members_as_percent_of_their_mean_size": 9.5}, "rev-vdW-DF2 against r²SCAN+rVV10": {"on_each_member's_sign": {"agree": 3, "disagree": 0}, "on_each_pair's_order": {"agree": 2, "disagree": 0, "too_close_to_tell": 1}, "mean_difference": -0.02, "mean_absolute_difference_as_percent_of_the_mean_size": 2.3, "mean_absolute_difference_in_changes_between_members_as_percent_of_their_mean_size": 6.3}, "ωB97M-V against r²SCAN+rVV10": {"on_each_member's_sign": {"agree": 3, "disagree": 0}, "on_each_pair's_order": {"agree": 2, "disagree": 0, "too_close_to_tell": 1}, "mean_difference": -0.03, "mean_absolute_difference_as_percent_of_the_mean_size": 3.4, "mean_absolute_difference_in_changes_between_members_as_percent_of_their_mean_size": 6.3}, "RPBE against r²SCAN+rVV10": {"on_each_member's_sign": {"agree": 3, "disagree": 0}, "on_each_pair's_order": {"agree": 2, "disagree": 0, "too_close_to_tell": 1}, "mean_difference": 0.0633, "mean_absolute_difference_as_percent_of_the_mean_size": 7.2, "mean_absolute_difference_in_changes_between_members_as_percent_of_their_mean_size": 9.5}}}]}